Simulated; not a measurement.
{"formula": "Cs2Pr2PaS6", "space_group": "C2/m", "property": "band gap", "method": {"name": "HSE06, without phonons or spin–orbit coupling", "program": "our DFT code", "known_error": "We have no test on such magnets, and in our tests on four magnetic dioxides of actinides HSE06 missed the measured gap by 0.3 eV on average."}, "notes": ["Real 4f levels can lie within the gap, and absorb light below it.", "Spin–orbit coupling, which is left out, splits a partly filled f shell, and may change this gap markedly.", "Coordinates of k are in the reciprocal axes of the conventional cell.", "The remaining notes are on the crystal's structure and ground state.", "Few compounds of Pa have been made, so a missing competing phase is likelier than usual.", "Pr is calculated as trivalent, with its 4f electrons held in the core, so their moment and levels are left out. Its PAW file is pslibrary's, regenerated with an added f projector that was set by agreement with VASP.", "A partly filled 5f shell has several states in r²SCAN, and a calculation can end in one that is up to 0.1 eV per atom above the lowest, with another gap and another ranking of the magnetic orders.", "r²SCAN puts the filled 5f levels of protactinium too high and the empty ones too low, so the real gap may be much wider than r²SCAN's.", "The ground state's values with spin–orbit coupling are our DFT code's without it, plus the changes that VASP finds in r²SCAN, since our DFT code can't add it with our PAW files that hold 4f electrons in the core.", "r²SCAN+rVV10 can choose the wrong magnetic order, or give one to a crystal that really has none."], "caution": "The crystal's structure or ground state is in some doubt; see the notes after the results.", "values": {"band_gap_eV": 1.82, "gap_type": "direct", "valence_top_at": "zone-boundary point k = (0, 1, 0)", "conduction_bottom_at": "zone-boundary point k = (0, 1, 0)", "least_direct_gap_eV": 1.82, "band_gap_with_spin_orbit_eV": null}, "structure": {"cell": {"a": 7.229, "b": 12.465, "c": 8.528, "beta": 106.75}, "sites": [["Cs", "4g", 0, 0.1701, 0], ["Pr", "4h", 0, 0.334, 0.5], ["Pa", "2c", 0, 0, 0.5], ["S", "4i", 0.2554, 0, 0.3169], ["S", "8j", 0.2215, 0.1607, 0.683]], "relaxed_in": "r²SCAN+rVV10", "starting_structure": "a calculated one from the Alexandria database"}, "ground_state": {"method": "r²SCAN+rVV10", "program": "our DFT code", "energy_above_hull_meV_per_atom": 24, "band_gap_eV": 0.52, "band_gap_with_spin_orbit_eV": 0.45, "magnetic_order_without_4f_moments": "ferromagnetic", "kind_of_order_is_decided_in_this_method": false}, "notes_on_the_results": {"notes": ["Both edges belong to the majority spin.", "The valence bands are as high at Γ, to within 0.01 eV.", "HSE06 with spin–orbit coupling isn't set up here for magnets. The change that the coupling makes in VASP's r²SCAN would leave a gap of 1.75 eV, but what it does to this partly filled shell there needn't hold in HSE06.", "The remaining notes are on the crystal's structure and ground state.", "The ground state's moments on protactinium are the spins alone, without the orbital moments that spin–orbit coupling brings. The real moments on protactinium, and their order, may be quite different, or they may vanish.", "The magnetic order is undecided, since the lowest states are too close to rank with confidence.", "The ground state's band edges weren't searched for again with spin–orbit coupling, so its gap with that may be too wide."]}, "run_times": {"this_property": ["Our DFT code, HSE06 single point with band energies, 2 runs (11 atoms, 3×3×3 k-mesh, bands at 6 k-points, spin-polarised): 5.5 to 6.1 min each on 16 vCPUs (Intel Xeon).", "Our DFT code, PBEsol+U single point, 2 runs (11 atoms, 8 k-points, spin-polarised): 13 to 32 s each on 4 vCPUs (Intel Xeon).", "Our DFT code, PBEsol+U search for the lowest filling of the orbitals (11 atoms, 8 k-points, spin-polarised, light settings): 35 s on 4 vCPUs (Intel Xeon).", "Together these used 3.2 vCPU-hours."]}}